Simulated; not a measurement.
{"formula": "Na3SbSe4", "space_group": "I-43m", "property": "effective masses", "method": {"name": "r²SCAN+rVV10 without spin–orbit coupling or phonons, as the bare bands' conductivity masses, averaged over each edge's carriers at 300 K", "program": "The DFT code and BoltzTraP2 26.3.1", "known_error": "In our tests against HSE06 with spin–orbit coupling, r²SCAN's mean masses were 8% off for the electrons of 12 semiconductors and 13% off for the holes of nine, which were mostly too light."}, "notes": ["The distance to the next band is the least at one k-point, among the states within 0.1 eV of the edge.", "Spin–orbit coupling on its heavy atoms can change the masses markedly.", "Spin–orbit coupling splits a degenerate valence top, and in our tests on nine cubic crystals made the holes' density-of-states mass 1.8 times lighter.", "The remaining notes are on the crystal's structure and ground state.", "The gap in r²SCAN+rVV10 is typically 20 to 30% too narrow, by our tests."], "values": {"electron_mass_mₑ": 0.59, "electron_density_of_states_mass_mₑ": 0.56, "effective_density_of_conduction_states_at_300_K_per_cm3": 1.1e+19, "conduction_bottom_at": "H", "distance_to_the_next_conduction_band_eV": 2.06, "hole_mass_mₑ": 1.2, "hole_density_of_states_mass_mₑ": 2.5, "effective_density_of_valence_states_at_300_K_per_cm3": 9.7e+19, "valence_top_at": "H", "distance_to_the_next_valence_band_eV": 0.0}, "structure": {"cell": {"a": 7.425}, "sites": [["Na", "6b", 0, 0.5, 0.5], ["Sb", "2a", 0, 0, 0], ["Se", "8c", 0.1936, 0.1936, 0.1936]], "relaxed_in": "r²SCAN+rVV10", "starting_structure": "a measured one from the Crystallography Open Database"}, "ground_state": {"method": "r²SCAN+rVV10", "program": "dft", "energy_above_hull_meV_per_atom": 0, "magnetic_order": "none"}, "notes_on_the_results": {"notes": ["Three bands meet at the valence top."]}, "run_times": {"this_property": ["r²SCAN+rVV10 single point with band energies, 2 runs (8 atoms, 4×4×4 k-mesh): 9 s (bands at 20 k-points) and 11 s (bands at 41 k-points) on 4 vCPUs (AMD EPYC).", "r²SCAN+rVV10 single point with band energies, 3 runs (8 atoms, 4×4×4 k-mesh): from 10 s (bands at 97 k-points) to 10 s (bands at 320 k-points) on 16 vCPUs (AMD EPYC), summing to 30 s.", "BoltzTraP2, band interpolation and Boltzmann transport (8 atoms, 4 bands, 130 irreducible k-points): 4 s on 4 vCPUs (AMD EPYC).", "Together these used 9.6 vCPU-minutes."]}}